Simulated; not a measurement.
{"material": "RuAl(110) on W₂C(101) (ζ-Fe₂N structure)", "family": "metal films on conducting carbides and nitrides", "design": {"metal": "RuAl(110)", "substrate": "W2C(101)"}, "interface": "RuAl(110) on W₂C(101) (ζ-Fe₂N structure)", "metal_structure": "caesium chloride", "model": "A clean film on a clean face, at 0 K. It is strained to a common cell with at least six of its atoms to a layer, and never to a smaller one or a multiple of that, even where the two lattices match, so it usually meets the face at many different sites. The work of adhesion is the work to part them, or twice the metal's surface energy if that is less. The contact angle follows from it by the Young–Dupré equation.", "method": "r²SCAN+rVV10 with PAW at 450 eV, in the DFT code. The learned potential PET-MAD searched for the face's reconstruction and the film's placing, and DFT relaxed the lowest that it found, with the ceramic's lower half held and the film's outer layers rigid. There is no dipole correction. Each material's crystal and surface energy, and an insulator's band edges, were calculated once beforehand, and aren't among this design's timed runs.", "check_against_measurements": {"summary": "The work of adhesion was compared with published wetting, mostly read at second hand (Samsonov 1980, Xiao 1996, Nicholas 1998, Frage 2002, and others). Nearly all is of liquid drops, whose works were divided by 0.78, the median ratio of the liquids' measured tensions to the calculated surface energies. Only six pairs on these crystals were scored, too few for a verdict. Changes between Ag, Cu, Co and Ni on TiN were 0.89 J/m² off, against 1.68 for predicting none. The one change of substrate was 2.7 J/m² off, against a single doubtful angle for Co on ZrN, so the least change is supported only for a change of metal. On TiN and TiC, Ag, Cu, Co and Sn came out 0.5 to 1.2 J/m² too high. Pairs that reacted in the laboratory or were disputed were left out, though some are allowed here, such as Co on TiC. The angle was not scored, and the height is unchecked. Those six are all on the rock salt structure. Two that were found later, Cu on Mo₂C and Ag on Ti₂SnC, were missed by 0.1 and 0.2 J/m². The second was calculated to wet fully, so its value is just twice silver's surface energy. The other structures are unchecked, as are films of Sb, Bi and compounds.", "properties": {"work of adhesion": {"bar": "missed, with an error in a change of 1.30 J/m² where at most 0.45 was allowed, on 4 independent changes where 8 were needed", "least_change_taken_as_resolved": "1.5 J/m²"}}}, "warnings": ["The film is perfectly ordered, and none of its elements is let gather at a face. Its contact angle is only formal."], "work_of_adhesion_J_per_m2": 4.07, "work_to_part_J_per_m2": 4.07, "work_to_part_before_sides_relax_J_per_m2": 4.99, "work_to_part_by_PET_MAD_J_per_m2": 3.64, "given_back_as_sides_relax_J_per_m2": {"film": 0.42, "ceramic": 0.5}, "contact_angle_degrees": 60, "metal_surface_energy_J_per_m2": 2.7, "ceramic_surface_energy_mean_of_both_faces_J_per_m2": 3.32, "first_layer_above_highest_ceramic_atom_angstrom": 1.94, "first_layer_to_nearest_ceramic_atom": {"Al–W": {"least_angstrom": 2.55, "mean_angstrom": 2.74, "film_atoms": 7, "film_atoms_near_the_least": 6, "near_means_within_angstrom": 0.35}, "Al–C": {"least_angstrom": 2.37, "mean_angstrom": 2.84, "film_atoms": 7, "film_atoms_near_the_least": 3, "near_means_within_angstrom": 0.35}, "Ru–W": {"least_angstrom": 2.4, "mean_angstrom": 2.61, "film_atoms": 7, "film_atoms_near_the_least": 5, "near_means_within_angstrom": 0.35}, "Ru–C": {"least_angstrom": 2.04, "mean_angstrom": 2.8, "film_atoms": 7, "film_atoms_near_the_least": 2, "near_means_within_angstrom": 0.35}}, "in_the_top_angstrom_of_a_cell_of_the_bare_face": "2 C and 4 W", "area_angstrom2": 85.1, "film_principal_strains": [0.0405, -0.0683], "angle_as_laid_between_film_shortest_in_plane_bond_and_face_shortest_repeat_degrees": 34.8, "k_mesh": [3, 3, 1], "crystals": ["W₂C is indexed in Pbcn, with a = 4.710 Å, b = 6.064 Å, c = 5.195 Å, as DFT relaxed it. It started from the Materials Project's entry mp-2034, which PET-MAD relaxed first.", "RuAl is indexed in Pm-3m, with a = 2.977 Å, as DFT relaxed it. It started from the Crystallography Open Database's entry 1527371, which PET-MAD relaxed first."], "structure_relaxed_by_PET_MAD": {"cell_angstrom": [[-7.013, 6.064, 0.0], [-7.013, -6.064, 0.0], [0.0, 0.0, 28.599]], "elements": ["W", "W", "W", "W", "C", "C", "C", "C", "W", "W", "W", "W", "W", "W", "W", "W", "C", "C", "C", "C", "W", "W", "W", "W", "W", "W", "W", "W", "C", "C", "C", "C", "W", "W", "W", "W", "W", "W", "W", "W", "C", "C", "C", "C", "W", "W", "W", "W", "W", "W", "W", "W", "C", "C", "C", "C", "W", "W", "W", "W", "W", "W", "W", "W", "C", "C", "C", "C", "W", "W", "W", "W", "Al", "Al", "Al", "Al", "Al", "Al", "Al", "Ru", "Ru", "Ru", "Ru", "Ru", "Ru", "Ru", "Al", "Al", "Al", "Al", "Al", "Al", "Al", "Ru", "Ru", "Ru", "Ru", "Ru", "Ru", "Ru", "Al", "Al", "Al", "Al", "Al", "Al", "Al", "Ru", "Ru", "Ru", "Ru", "Ru", "Ru", "Ru", "Al", "Al", "Al", "Al", "Al", "Al", "Al", "Ru", "Ru", "Ru", "Ru", "Ru", "Ru", "Ru"], "positions_angstrom": [[-6.372, 2.267, 5.741], [-6.372, -3.797, 5.741], [-6.339, 5.299, 5.764], [-6.339, -0.765, 5.764], [-8.369, -0.767, 5.712], [-1.356, -0.767, 5.712], [-4.879, 3.778, 5.5], [-4.879, -2.286, 5.5], [-10.357, -0.906, 6.175], [-3.344, -0.906, 6.175], [-3.362, 2.391, 6.168], [-10.374, 2.391, 6.168], [-8.213, -2.298, 7.194], [-8.213, 3.766, 7.194], [-1.197, 0.742, 7.227], [-8.21, 0.742, 7.227], [-3.292, 0.749, 7.456], [-10.305, 0.749, 7.456], [-8.389, 2.243, 5.686], [-8.389, -3.821, 5.686], [-5.376, 0.762, 7.699], [-12.389, 0.762, 7.699], [-5.358, 3.75, 7.8], [-5.358, -2.315, 7.8], [-3.115, 2.262, 8.934], [-10.128, 2.262, 8.934], [-10.125, -0.756, 8.939], [-3.112, -0.756, 8.939], [-8.67, -2.296, 9.224], [-8.67, 3.768, 9.224], [-12.188, -0.734, 9.216], [-5.175, -0.734, 9.216], [-7.24, -0.745, 9.477], [-7.24, 5.319, 9.477], [-7.198, -3.777, 9.523], [-7.198, 2.287, 9.523], [-5.052, 3.742, 10.65], [-5.036, -2.31, 10.629], [-4.992, 0.726, 10.734], [-12.004, 0.72, 10.741], [-7.093, -5.343, 10.96], [-7.101, 0.756, 10.954], [-3.591, 2.273, 11.035], [-10.598, 2.299, 11.04], [-2.174, 0.734, 11.269], [-9.195, 0.764, 11.255], [-9.143, -2.29, 11.272], [-9.111, 3.79, 11.307], [-7.025, 2.267, 12.437], [-6.99, -3.745, 12.326], [-6.943, 5.322, 12.512], [-6.965, -0.751, 12.415], [-9.054, -0.73, 12.726], [-1.986, -0.778, 12.83], [-5.513, 3.75, 12.676], [-5.492, -2.279, 12.645], [-11.144, -0.723, 12.929], [-4.082, -0.716, 12.938], [-3.998, 2.267, 13.135], [-11.023, 2.331, 13.118], [-8.872, -2.289, 14.122], [-8.907, 3.707, 14.305], [-1.868, 0.866, 14.156], [-8.942, 0.712, 14.231], [-7.426, -3.726, 14.455], [-7.483, 2.188, 14.699], [-3.855, 0.58, 14.693], [-10.976, 0.692, 14.518], [-5.919, 0.699, 14.508], [-12.992, 0.839, 14.546], [-5.961, 3.622, 14.698], [-6.054, -2.187, 14.62], [-12.613, 2.946, 16.951], [-8.662, 1.375, 16.839], [-11.719, 5.622, 16.674], [-13.747, 0.426, 16.956], [-9.645, -1.265, 16.625], [-14.758, -2.079, 16.835], [-17.726, 2.254, 16.318], [-14.23, 5.307, 16.483], [-10.214, 3.471, 16.475], [-6.221, 1.871, 16.76], [-15.059, 2.543, 16.467], [-11.086, 0.866, 16.572], [-16.292, 0.012, 16.528], [-12.194, -1.57, 16.778], [-14.726, 3.939, 18.765], [-10.706, 2.214, 18.839], [-13.733, 6.536, 18.837], [-15.73, 1.334, 18.778], [-11.705, -0.349, 18.916], [-9.752, 4.808, 18.799], [-12.721, -2.959, 18.897], [-12.234, 4.419, 18.874], [-8.241, 2.648, 18.882], [-18.223, 0.951, 18.754], [-13.216, 1.78, 18.939], [-9.221, 0.01, 18.847], [-14.26, -0.827, 18.912], [-17.209, 3.471, 18.744], [-12.727, 3.081, 20.994], [-8.72, 1.348, 20.994], [-11.726, 5.68, 20.994], [-13.729, 0.482, 20.994], [-9.722, -1.251, 20.994], [-14.731, -2.118, 20.994], [-17.736, 2.214, 20.994], [-14.23, 5.246, 20.994], [-10.223, 3.514, 20.994], [-6.216, 1.781, 20.994], [-15.232, 2.647, 20.994], [-11.225, 0.915, 20.994], [-16.234, 0.048, 20.994], [-12.226, -1.684, 20.994], [-14.731, 3.947, 23.099], [-10.724, 2.214, 23.099], [-13.729, 6.546, 23.099], [-15.733, 1.348, 23.099], [-11.726, -0.385, 23.099], [-9.722, 4.813, 23.099], [-12.727, -2.984, 23.099], [-12.226, 4.38, 23.099], [-8.219, 2.647, 23.099], [-18.237, 0.915, 23.099], [-13.228, 1.781, 23.099], [-9.221, 0.048, 23.099], [-14.23, -0.818, 23.099], [-17.236, 3.514, 23.099]]}, "structure_relaxed_by_DFT": {"cell_angstrom": [[-7.013, 6.064, 0.0], [-7.013, -6.064, 0.0], [0.0, 0.0, 28.599]], "elements": ["W", "W", "W", "W", "C", "C", "C", "C", "W", "W", "W", "W", "W", "W", "W", "W", "C", "C", "C", "C", "W", "W", "W", "W", "W", "W", "W", "W", "C", "C", "C", "C", "W", "W", "W", "W", "W", "W", "W", "W", "C", "C", "C", "C", "W", "W", "W", "W", "W", "W", "W", "W", "C", "C", "C", "C", "W", "W", "W", "W", "W", "W", "W", "W", "C", "C", "C", "C", "W", "W", "W", "W", "Al", "Al", "Al", "Al", "Al", "Al", "Al", "Ru", "Ru", "Ru", "Ru", "Ru", "Ru", "Ru", "Al", "Al", "Al", "Al", "Al", "Al", "Al", "Ru", "Ru", "Ru", "Ru", "Ru", "Ru", "Ru", "Al", "Al", "Al", "Al", "Al", "Al", "Al", "Ru", "Ru", "Ru", "Ru", "Ru", "Ru", "Ru", "Al", "Al", "Al", "Al", "Al", "Al", "Al", "Ru", "Ru", "Ru", "Ru", "Ru", "Ru", "Ru"], "positions_angstrom": [[-6.372, 2.267, 5.741], [-6.372, -3.797, 5.741], [-6.339, 5.299, 5.764], [-6.339, -0.765, 5.764], [-8.369, -0.767, 5.712], [-1.356, -0.767, 5.712], [-4.879, 3.778, 5.5], [-4.879, -2.286, 5.5], [-10.357, -0.906, 6.175], [-3.344, -0.906, 6.175], [-3.362, 2.391, 6.168], [-10.374, 2.391, 6.168], [-8.213, -2.298, 7.194], [-8.213, 3.766, 7.194], [-1.197, 0.742, 7.227], [-8.21, 0.742, 7.227], [-3.292, 0.749, 7.456], [-10.305, 0.749, 7.456], [-8.389, 2.243, 5.686], [-8.389, -3.821, 5.686], [-5.376, 0.762, 7.699], [-12.389, 0.762, 7.699], [-5.358, 3.75, 7.8], [-5.358, -2.315, 7.8], [-3.115, 2.262, 8.934], [-10.128, 2.262, 8.934], [-10.125, -0.756, 8.939], [-3.112, -0.756, 8.939], [-8.67, -2.296, 9.224], [-8.67, 3.768, 9.224], [-12.188, -0.734, 9.216], [-5.175, -0.734, 9.216], [-7.24, -0.745, 9.477], [-7.24, 5.319, 9.477], [-7.198, -3.777, 9.523], [-7.198, 2.287, 9.523], [-5.037, 3.738, 10.639], [-5.028, -2.319, 10.626], [-5.0, 0.726, 10.735], [-11.997, 0.726, 10.737], [-7.087, -5.34, 10.95], [-7.098, 0.755, 10.949], [-3.583, 2.269, 11.028], [-10.592, 2.293, 11.058], [-2.173, 0.735, 11.26], [-9.188, 0.768, 11.266], [-9.14, -2.288, 11.271], [-9.126, 3.798, 11.288], [-7.024, 2.302, 12.404], [-7.016, -3.728, 12.302], [-6.945, 5.333, 12.488], [-6.978, -0.746, 12.42], [-9.051, -0.726, 12.723], [-1.99, -0.78, 12.796], [-5.52, 3.769, 12.658], [-5.52, -2.281, 12.618], [-11.144, -0.694, 12.913], [-4.083, -0.721, 12.902], [-4.018, 2.305, 13.102], [-11.042, 2.356, 13.126], [-8.925, -2.308, 14.093], [-8.867, 3.711, 14.277], [-1.885, 0.823, 14.136], [-8.953, 0.759, 14.214], [-7.459, -3.743, 14.423], [-7.448, 2.187, 14.636], [-3.888, 0.59, 14.617], [-10.983, 0.68, 14.508], [-5.923, 0.696, 14.49], [-13.01, 0.815, 14.51], [-5.967, 3.626, 14.695], [-6.098, -2.203, 14.598], [-12.544, 2.939, 16.918], [-8.568, 1.339, 16.824], [-11.622, 5.587, 16.625], [-13.68, 0.43, 16.945], [-9.538, -1.279, 16.592], [-14.698, -2.067, 16.823], [-17.632, 2.274, 16.26], [-14.122, 5.314, 16.485], [-10.132, 3.421, 16.437], [-6.108, 1.876, 16.756], [-14.993, 2.54, 16.437], [-11.016, 0.853, 16.546], [-16.208, -0.001, 16.512], [-12.108, -1.55, 16.749], [-14.676, 3.933, 18.739], [-10.66, 2.21, 18.818], [-13.7, 6.535, 18.823], [-15.67, 1.327, 18.756], [-11.668, -0.345, 18.901], [-9.7, 4.802, 18.763], [-12.7, -2.934, 18.881], [-12.178, 4.427, 18.834], [-8.192, 2.644, 18.843], [-18.184, 0.967, 18.693], [-13.174, 1.784, 18.901], [-9.188, -0.008, 18.799], [-14.209, -0.828, 18.886], [-17.186, 3.451, 18.701], [-12.686, 3.084, 20.945], [-8.679, 1.351, 20.945], [-11.684, 5.682, 20.945], [-13.688, 0.484, 20.945], [-9.681, -1.248, 20.945], [-14.69, -2.115, 20.945], [-17.695, 2.217, 20.945], [-14.189, 5.249, 20.945], [-10.182, 3.517, 20.945], [-6.174, 1.784, 20.945], [-15.19, 2.65, 20.945], [-11.183, 0.918, 20.945], [-16.192, 0.051, 20.945], [-12.185, -1.681, 20.945], [-14.69, 3.95, 23.05], [-10.682, 2.217, 23.05], [-13.688, 6.549, 23.05], [-15.691, 1.351, 23.05], [-11.684, -0.382, 23.05], [-9.681, 4.816, 23.05], [-12.686, -2.981, 23.05], [-12.185, 4.383, 23.05], [-8.178, 2.65, 23.05], [-18.196, 0.918, 23.05], [-13.187, 1.784, 23.05], [-9.18, 0.051, 23.05], [-14.189, -0.815, 23.05], [-17.194, 3.517, 23.05]]}, "run_times": ["search of a film's placings with PET-MAD (128 atoms): 89 s on 16 vCPUs (AMD EPYC).", "r²SCAN+rVV10 relaxation of a slab, 5 runs (56 to 128 atoms): 53 to 955 s each on 16 vCPUs (AMD EPYC)."]}